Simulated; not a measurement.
{"formula": "Li2FeCl4", "space_group": "Imma", "property": "a calculation that gave no result", "of": {"calculation": "magnetocrystalline anisotropy", "settings": {"functional": "r2SCAN", "self-consistent": false}}, "method": {"name": "magnetocrystalline anisotropy, for the crystal as relaxed in r²SCAN+U (U = 2.5 eV on Fe)", "program": "dft"}, "notes": ["The remaining notes are on the crystal's structure and ground state.", "In our tests on five chlorides and bromides, the gap in r²SCAN with a U was up to 1.5 eV too narrow.", "r²SCAN+U can choose the wrong magnetic order, or give one to a crystal that really has none."], "structure": {"cell": {"a": 7.353, "b": 7.448, "c": 10.241}, "sites": [["Li", "4c", 0.25, 0.25, 0.25], ["Li", "4e", 0, 0.25, 0.6358], ["Fe", "4a", 0, 0, 0], ["Cl", "8h", 0, 0.0142, 0.2373], ["Cl", "8i", 0.2346, 0.25, 0.0004]], "relaxed_in": "r²SCAN+U (U = 2.5 eV on Fe)", "starting_structure": "a calculated one from the Materials Project"}, "ground_state": {"method": "r²SCAN+U", "program": "dft", "energy_above_hull_meV_per_atom": 0, "magnetic_order": "antiferromagnetic"}, "notes_on_the_results": {"notes": ["The anisotropy is not settled, since the spins' response to spin–orbit coupling comes out unstable. An unstable response may be the method's fault, or the calculated collinear order may be no minimum."]}, "run_times": {"this_calculation": ["r²SCAN single point with force-theorem magnetic anisotropy, stopped by an error, 3 runs (28 atoms, 3×3×3 k-mesh, spin-polarised): 63 s to 3.7 min each on 16 vCPUs (Intel Xeon), summing to 6.1 min."]}}